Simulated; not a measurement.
{"material": "amorphous Al₉₂Hf₈ oxynitride with 17% N", "family": "amorphous high-κ oxides", "design": {"base": "Al", "second": "Hf", "second_percent": 8, "third": null, "third_percent": 0, "fourth": null, "fourth_percent": 0, "nitrogen": 17}, "nominal_atomic_percent": {"Al": 38.03, "Hf": 3.31, "N": 9.97, "O": 48.69}, "method": "One cell of this glass, which learned potentials quenched from the melt and DFT then relaxed. One cell's values scatter about the glass's. Springs kept the hot anions from pairing. So fast a quench leaves more disorder than a real glass has, and the composition may really crystallise or unmix. VASP then calculated the cells in r²SCAN+rVV10 at one k-point, without spin. A cell counts as relaxed if no force is over 0.15 eV/Å. A learned potential proposes how the ions follow a strain or a field, and directions in which it slides are pinned. That can leave one cell's modulus a fifth too high. The moduli are Voigt's averages, an upper bound. Neighbours are counted within 1.32 times the cation's usual distance to its three nearest anions, and their means are over the cations. The mean bond length averages each kind of bond's median. The formation energy is from the elements' crystals and molecules, whose runs had their own cutoff and k-meshes, with no correction. The electrons' responses are plain r²SCAN's. The spectrum is of independent electrons on a finer mesh, with the empty bands raised by HSE06's shift. Tauc's line is fitted where α is 30,000 to 200,000 per cm, and no gap is given where it ends well below the cells' lowest transitions. The index is at 633 nm, from ε∞ in a finite field, with that spectrum's dispersion.", "check_against_measurements": {"summary": "Against measurements on dense films and bulk glasses of oxides and oxynitrides, this method's mean error, and its root-mean-square error in a change, were: density 1% low and 5% (45 cases); Young's modulus 18% low and 21% (29 cases); index 1% high and 3% (34 cases); dielectric constant κ 3% low and 37% (76 cases); Tauc gap 13% low and 23% (31 cases, and 1 with no value). Over amorphous materials of all sorts, they were 1% high and 2% for 50 bond lengths, and 1% high and 13% for 53 coordination numbers. No formation energy or thermal conductivity was compared.", "properties": {"density": {"bar": "met", "least_change_taken_as_resolved": "12%"}, "Young's modulus": {"bar": "missed, with an error in a change of 21% (23% among films), against a bar of 11% and 64% for predicting no change", "least_change_taken_as_resolved": "26%"}, "refractive index": {"bar": "missed, with an error in a change of 4.1% among films, against a bar of 3.5% and 19% for predicting no change", "least_change_taken_as_resolved": "7%"}, "dielectric constant κ": {"bar": "missed, with an error in a change of 37% (45% among films), against a bar of 15% and 90% for predicting no change", "least_change_taken_as_resolved": "57%"}, "Tauc gap": {"bar": "missed, with an error in a change of 23%, against a bar of 9% and 39% for predicting no change", "least_change_taken_as_resolved": "26%"}, "mean bond length": {"bar": "missed, with an error in a change of 2.7% among films, against a bar of 2% and 22% for predicting no change", "least_change_taken_as_resolved": "4%"}, "mean coordination number": {"bar": "missed, with an error in a change of 13% (15% among films), against a bar of 10% and 69% for predicting no change", "least_change_taken_as_resolved": "17%"}}}, "atoms_in_the_cell": {"Al": 38, "Hf": 4, "N": 10, "O": 50}, "density_g_per_cm3": 3.975, "youngs_modulus_gpa": 195.827, "mean_coordination": 4.643, "mean_bond_length_angstrom": 1.87, "formation_energy_ev_per_atom": -2.923, "bulk_modulus_gpa": 136.643, "shear_modulus_gpa": 77.639, "failures": [], "structure_from_the_learned_potential": {"cubic_cell_side_angstrom": 10.394, "positions_angstrom": {"Al": [[5.17, 4.219, 2.758], [8.842, 6.315, 4.724], [8.074, 2.77, 8.797], [0.765, 2.661, 9.084], [4.83, 6.637, 7.417], [9.847, 5.028, 9.529], [4.468, 6.33, 1.116], [3.51, 2.427, 7.717], [9.135, 0.171, 9.751], [5.347, 4.529, 5.988], [9.694, 4.055, 6.568], [3.61, 2.128, 4.783], [7.502, 9.128, 7.808], [6.119, 7.78, 5.528], [3.883, 6.49, 4.129], [0.643, 0.805, 4.176], [0.099, 8.048, 8.389], [1.159, 0.732, 1.168], [2.247, 3.752, 1.166], [7.402, 5.344, 0.589], [2.611, 4.898, 6.327], [7.565, 6.039, 7.7], [2.686, 8.666, 0.068], [4.207, 1.565, 1.705], [2.064, 5.829, 9.378], [2.55, 7.982, 7.493], [1.435, 3.972, 4.22], [6.535, 7.74, 2.793], [5.808, 0.074, 3.961], [9.048, 8.117, 0.993], [10.055, 5.193, 2.1], [5.541, 4.368, 9.215], [8.607, 0.082, 2.41], [5.63, 1.35, 9.005], [7.167, 2.483, 0.925], [10.031, 8.804, 5.81], [3.519, 9.479, 3.846], [4.779, 10.114, 6.648]], "Hf": [[7.71, 3.224, 3.709], [5.842, 9.726, 0.632], [0.926, 8.184, 2.948], [8.116, 1.055, 6.145]], "N": [[5.648, 1.452, 0.554], [9.63, 3.559, 8.319], [4.879, 6.347, 5.614], [4.201, 0.397, 5.064], [3.816, 3.428, 6.165], [6.816, 4.026, 1.975], [1.362, 4.22, 10.038], [2.992, 6.116, 7.749], [9.645, 0.084, 5.169], [5.98, 5.067, 7.624]], "O": [[3.795, 4.538, 1.465], [10.191, 7.458, 4.587], [6.4, 9.873, 9.04], [2.909, 7.772, 3.447], [8.112, 9.83, 0.73], [2.506, 1.932, 1.252], [9.155, 4.939, 3.637], [8.005, 1.751, 2.371], [0.137, 6.829, 1.639], [1.815, 8.551, 8.972], [9.153, 4.651, 0.75], [8.336, 1.723, 10.143], [4.318, 2.641, 3.181], [6.583, 7.529, 7.375], [6.842, 1.42, 4.605], [4.172, 8.503, 7.118], [6.59, 9.727, 6.281], [0.431, 6.353, 8.832], [0.384, 1.081, 10.006], [1.062, 8.37, 6.723], [5.056, 6.047, 2.882], [7.749, 6.981, 1.54], [9.012, 8.173, 7.202], [1.65, 9.394, 1.311], [9.674, 8.727, 9.794], [4.484, 3.014, 9.063], [4.37, 0.877, 7.841], [5.319, 7.945, 1.453], [2.967, 6.865, 0.243], [0.876, 4.427, 5.882], [8.868, 2.873, 5.537], [1.83, 2.277, 7.825], [8.656, 5.531, 6.335], [6.879, 2.014, 7.76], [8.262, 5.998, 9.295], [5.235, 8.604, 4.205], [7.002, 9.628, 2.873], [5.639, 5.753, 10.324], [1.081, 4.194, 2.512], [2.678, 5.228, 4.489], [8.72, 0.145, 7.976], [7.05, 3.739, 9.853], [9.556, 8.978, 2.494], [6.098, 4.077, 4.493], [7.387, 7.241, 4.391], [0.027, 0.989, 2.503], [1.784, 2.227, 4.422], [4.467, 0.013, 2.547], [1.749, 9.843, 3.997], [4.022, 9.692, 10.281]]}}, "structure_relaxed_by_dft": {"cubic_cell_side_angstrom": 10.383, "positions_angstrom": {"Al": [[5.171, 4.218, 2.763], [8.836, 6.31, 4.715], [8.056, 2.772, 8.791], [0.759, 2.653, 9.068], [4.836, 6.627, 7.423], [9.839, 5.024, 9.519], [4.455, 6.329, 1.125], [3.499, 2.424, 7.711], [9.12, 0.169, 9.74], [5.345, 4.52, 5.988], [9.689, 4.058, 6.557], [3.606, 2.126, 4.779], [7.498, 9.118, 7.803], [6.108, 7.775, 5.534], [3.889, 6.489, 4.131], [0.636, 0.81, 4.163], [0.099, 8.044, 8.374], [1.161, 0.733, 1.161], [2.246, 3.748, 1.161], [7.39, 5.339, 0.587], [2.614, 4.901, 6.318], [7.561, 6.033, 7.695], [2.693, 8.667, 0.059], [4.204, 1.562, 1.705], [2.059, 5.832, 9.373], [2.55, 7.969, 7.479], [1.436, 3.975, 4.208], [6.509, 7.71, 2.803], [5.796, 0.066, 3.963], [9.034, 8.103, 0.99], [10.04, 5.175, 2.089], [5.526, 4.366, 9.21], [8.601, 0.08, 2.422], [5.618, 1.336, 9.007], [7.165, 2.485, 0.928], [10.03, 8.791, 5.792], [3.503, 9.471, 3.844], [4.768, 10.101, 6.645]], "Hf": [[7.707, 3.217, 3.709], [5.848, 9.714, 0.658], [0.936, 8.164, 2.923], [8.104, 1.055, 6.138]], "N": [[5.639, 1.456, 0.555], [9.616, 3.556, 8.308], [4.877, 6.334, 5.619], [4.189, 0.394, 5.058], [3.813, 3.424, 6.161], [6.816, 4.025, 1.978], [1.36, 4.214, 10.016], [2.994, 6.111, 7.746], [9.628, 0.083, 5.153], [5.985, 5.057, 7.619]], "O": [[3.786, 4.547, 1.478], [10.189, 7.443, 4.572], [6.407, 9.854, 9.041], [2.91, 7.762, 3.437], [8.102, 9.827, 0.735], [2.507, 1.932, 1.251], [9.149, 4.929, 3.632], [7.997, 1.748, 2.37], [0.127, 6.812, 1.623], [1.813, 8.542, 8.958], [9.14, 4.63, 0.742], [8.321, 1.721, 10.13], [4.321, 2.638, 3.18], [6.583, 7.52, 7.37], [6.831, 1.413, 4.594], [4.176, 8.487, 7.116], [6.579, 9.713, 6.272], [0.427, 6.347, 8.817], [0.381, 1.08, 9.992], [1.065, 8.354, 6.704], [5.07, 6.048, 2.886], [7.732, 6.97, 1.544], [9.007, 8.173, 7.189], [1.652, 9.387, 1.3], [9.655, 8.718, 9.779], [4.457, 3.024, 9.061], [4.367, 0.88, 7.834], [5.302, 7.937, 1.456], [2.955, 6.865, 0.254], [0.881, 4.429, 5.873], [8.866, 2.868, 5.532], [1.818, 2.257, 7.803], [8.651, 5.529, 6.327], [6.864, 2.011, 7.752], [8.251, 5.998, 9.294], [5.222, 8.587, 4.205], [6.985, 9.612, 2.868], [5.625, 5.75, 10.318], [1.079, 4.188, 2.5], [2.688, 5.22, 4.474], [8.711, 0.155, 7.962], [7.031, 3.732, 9.853], [9.553, 8.968, 2.486], [6.097, 4.074, 4.493], [7.38, 7.237, 4.395], [0.028, 0.993, 2.49], [1.777, 2.229, 4.41], [4.459, 0.007, 2.537], [1.734, 9.831, 3.978], [4.039, 9.681, 10.251]]}}, "run_times": ["melt and quench on the learned potential PET-MAD-S 1.6 (with VASP's single points, to correct its pressure), 6 runs (99 to 102 atoms): 3,243 to 6,287 s each on 4 vCPUs (AMD EPYC, Intel Xeon).", "r²SCAN+rVV10 relaxation in VASP, 6 runs (99 to 102 atoms): 286 to 529 s each on 16 vCPUs (AMD EPYC).", "r²SCAN response to a field in VASP, 4 runs (99 to 102 atoms): 831 to 1,233 s each on 16 vCPUs (AMD EPYC).", "r²SCAN+rVV10 force constants in VASP, 4 runs (99 to 102 atoms): 496 to 810 s each on 16 vCPUs (AMD EPYC).", "r²SCAN+rVV10 elastic constants in VASP, 6 runs (99 to 102 atoms): 523 to 1,472 s each on 16 vCPUs (AMD EPYC, Intel Xeon).", "HSE06 levels in VASP, 4 runs (99 to 102 atoms): 97 to 168 s each on 16 vCPUs (AMD EPYC, Intel Xeon).", "r²SCAN optical spectrum in VASP, 4 runs (99 to 102 atoms): 380 to 603 s each on 16 vCPUs (AMD EPYC)."]}